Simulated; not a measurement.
{"formula": "CaGeIrO6", "space_group": "P-31c", "property": "magnetocrystalline anisotropy and orbital moments", "method": {"name": "r²SCAN with spin–orbit coupling, in the projected form, by second variation", "program": "dft", "known_error": "Our tests hardly cover such a crystal, and so don't give its error. r²SCAN has no unique form for spins that can tilt. On 60 random magnets with small cells, in the DFT code but with older PAW data and coarser k-meshes, the spin–orbit part in its multicollinear form, which we trust less, differed from the projected form's by a median of 21%, and had the other sign for 6. In the projected form, second variation came within 10% of self-consistent runs for 56 of the 58 of those that had both."}, "notes": ["These values belong to the calculated collinear order, which may well not be the real one, and another order would have others.", "With so heavy an element, second variation can be a third off a self-consistent result.", "With 4d and 5d ions we have set three insulators against measurements, whose sizes are uncertain by a factor of two or three. For SrRu₂O₆ and NaOsO₃ r²SCAN gave the measured easy axis, but a smaller size, by up to about five times, or fifteen with canting left out. For (NH₄)₂ReF₆, with rubidium standing in for its ammonium, it gave about twice the size that a powder's susceptibility suggests, and the other sign.", "The anisotropy is for 0 K, and includes the dipolar energy. We haven't tested the orbital moments against measurements.", "The remaining notes are on the crystal's structure and ground state.", "The magnetic orders were compared without spin–orbit coupling, which is strong on Ir, and can change which is lowest.", "r²SCAN can choose the wrong magnetic order, or give one to a crystal that really has none."], "caution": "The crystal's structure or ground state is in some doubt; see the notes after the results.", "structure": {"cell": {"a": 5.053, "c": 10.042}, "sites": [["Ca", "2b", 0, 0, 0], ["Ge", "2c", "1/3", "2/3", 0.25], ["Ir", "2d", "2/3", "1/3", 0.25], ["O", "12i", 0.0046, 0.3711, 0.1462]], "relaxed_in": "r²SCAN", "starting_structure": "a calculated one from the Alexandria database"}, "values": {"anisotropy_constant_MJ_per_m3": 16.9, "anisotropy_energy_meV_per_magnetic_atom": 12, "easy_axis": "[0.22 0 1]", "hard_axis": "[120]", "direction_is_clear_of_the_known_error": null, "orbital_moments_μB": {"spins along [0.22 0 1]": {"Ir": -0.033, "O": 0.014}, "spins along [1 0 −0.06]": {"Ir": 0.003, "O": 0.011}}}, "ground_state": {"method": "r²SCAN", "program": "dft", "energy_above_hull_meV_per_atom": 12, "magnetic_order": "antiferromagnetic", "kind_of_order_is_decided_in_this_method": null}, "notes_on_the_results": {"notes": ["In the calculated order, spins are opposed in 2/3 of the Ir–Ir pairs at 5.05 Å and in 1/3 at 5.81 Å. The real crystal's pattern can be another.", "These values may be far off, even in sign, since it is an insulator whose Ir has a d orbital of the minority spin that is 53% full.", "Spin–orbit coupling is added to the collinear state by second variation. In r²SCAN the spin moments within atomic spheres are Ir ±1.08; O ±0.19 and ±0.16 μB. Without spin–orbit coupling, and on a rough k-mesh, the gap is about 0.6 eV.", "The easiest direction comes out as [0.22 0 1]. Spins along [1 0 −0.06] cost 11.69 meV per magnetic atom more, and along [120], the hardest, 12.07. The barrier between the first two is K = 16.87 MJ/m³, to within about 0.04 from the k-points and their smearing. The order has less symmetry than the crystal, and this is for the domain whose spins are reversed by the shortest step along [110] and kept by that along a.", "In meV per magnetic atom, the energy along [1 0 −0.06] less that along [0.22 0 1] is made of +11.69 from spin–orbit coupling in second variation and +0.00 from the dipolar fields between the atoms (without a sample's shape). Half the change in each element's spin–orbit energy is Ca −0.02, Ge +0.09, Ir +11.63, O +0.24. That splits what two elements cause together equally between them, and would add up to the first part if second order were exact.", "Orbital moments are means over a site's atoms, projected on orthogonalised (Löwdin) atomic orbitals, in second variation, and positive where parallel to the atom's spin.", "The dipolar part is summed over the spin density of the run without spin–orbit coupling. It leaves out each atom's field on itself, taking an atom to be all the points that lie nearest to it.", "In its projected form, r²SCAN sees the spin density only along the direction that is being tested, so a tilt of the spins away from that direction has no exchange field.", "The finest k-mesh has 360 points, with a smearing of 0.05 eV. The directions are compared by their free energies at that smearing. The PAW data and the cutoff, of 627 eV, are the defaults of the DFT code.", "The remaining notes are on the crystal's structure and ground state.", "The magnetic order is undecided, since the states that were compared may fill their orbitals differently.", "Without a U, the gap in r²SCAN of a compound with moments on an open d shell can be several times too narrow.", "Whether the kind of magnetic order is decided isn't given."]}, "run_times": {"this_property": ["r²SCAN single point (36 atoms, 45 k-points, spin-polarised): 30 s on 8 vCPUs (Intel Xeon).", "NumPy and SciPy, dipolar sum over the spin density: 19 s on 8 vCPUs (Intel Xeon).", "r²SCAN single point with force-theorem magnetic anisotropy, continued from the converged state (36 atoms, 45 k-points, 360-point k-mesh for the non-self-consistent bands, spin-polarised): 7.2 min on 8 vCPUs (Intel Xeon).", "Together these used 64 vCPU-minutes."]}}